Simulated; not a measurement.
{"formula": "Mg8AgZn2", "space_group": "Immm", "property": "optical response and colour of a metal", "method": {"name": "r²SCAN", "program": "dft", "known_error": "In our tests on 21 metals, its reflectance near 633 nm missed the measured one by 4 percentage points in the median, but by 19 to 28 in copper, TiN and AuAl₂, and in an earlier test by 38 in VN."}, "notes": ["The spectrum is that of independent particles, without local fields or spin–orbit coupling. The free electrons' damping isn't calculated, but taken as 0.1 eV. The transitions between bands are smeared by 0.1 eV, and their lifetimes, which would smooth peaks and dips, are left out.", "A reflectance is a flat surface's at normal incidence, and the colour is that of its mirror reflection in daylight. They and ε are means over polarisations. The film is free-standing and has that mean ε, and the sunlight is AM1.5G. The sphere is far smaller than the wavelength, and a value for a range is a mean over photon energy.", "The lowest plasmon is taken as the first energy at which ε₁ rises through zero with an ε₂ under 2, or under 5 if that zero is sharp. The strongest peak of energy loss can lie far higher. Over 8 eV ε₁ often grazes zero, so the plasmon can be many eV wide, and another zero could have counted. Its energy hasn't been tested against measurement."], "values": {"unscreened_plasma_energy_of_free_electrons_eV": 5.93, "least_unscreened_plasma_energy_over_polarisations_eV": 5.73, "polarisation_of_plasmon_and_onset": "none, as they are those of the mean ε", "lowest_plasmon_eV": 10.88, "interband_onset_eV": null, "reflectance_percent": {"450 nm": 83, "550 nm": 81, "633 nm": 80, "650 nm": 80}, "permittivity_at_633_nm": {"ε1": -30, "ε2": 27}, "interband_ε2": {"0.5 eV": 103, "0.75 eV": 45, "1 eV": 28, "1.25 eV": 42, "1.5 eV": 51, "2 eV": 25, "3 eV": 6.2, "5 eV": 1.1}, "plasmonic_quality_−ε1/ε2_at_633_nm": 1.1, "colour_CIELAB": {"L*": 92, "a*": 0, "b*": -1, "C*": 1}, "sunlight_absorbed_by_an_opaque_piece_percent": 22, "daylight_through_a_10_nm_film_percent": 15, "width_of_hyperbolic_range_eV": 0.0, "absorption_of_a_small_sphere_in_water_um2_per_um3": {"400 to 700 nm": 7.1, "700 to 1350 nm": 2.9}, "mean_interband_ε2_from_800_to_2500_nm": 47}, "structure": {"cell": {"a": 4.55, "b": 7.172, "c": 13.397}, "sites": [["Mg", "4g", 0, 0.2929, 0], ["Mg", "4i", 0, 0, 0.1567], ["Mg", "8l", 0, 0.2231, 0.3442], ["Ag", "2b", 0, 0.5, 0.5], ["Zn", "4j", 0.5, 0, 0.3142]], "relaxed_in": "r²SCAN", "starting_structure": "a calculated one from the Alexandria database"}, "ground_state": {"method": "r²SCAN", "program": "dft", "energy_above_hull_meV_per_atom": 35, "magnetic_order": "none"}, "notes_on_the_results": {"notes": ["The free electrons' plasma energy is 5.93 eV (6.1 along a, 5.7 along b and 5.9 along c). With the transitions between bands, the lowest plasmon lies at 10.88 eV, where the mean ε₁ rises through zero and ε₂, with the free electrons' part, is 0.35.", "Up to 8 eV, the mean ε₂ of the transitions between bands has a local peak of 51 at 1.5 eV. It is already over 1 at 0.3 eV, the lowest energy that is looked at, so no onset is given. A clear window, in which it stays under 1 just above the plasmon, is looked for only where the plasmon lies under 5 eV.", "At 633 nm, depending on the polarisation, it reflects 82% along a, 81% along b and 77% along c, a contrast of 5 points.", "Between 0.5 and 5 eV, a small sphere of it in water absorbs with its most prominent peak at 1.12 eV, where its cross-section for each volume is 3.7 μm² per μm³ and ε is −3.8 + 23i for the polarisation that absorbs most. By 5 eV that cross-section has risen further, to 287. The sphere's plasmon needs ε₁ near −3.5 and a small ε₂.", "From 1.15 eV to 1.50 eV, ε₁ is negative for one polarisation and positive for another. But to count as hyperbolic it has to be larger in size than ε₂ in both, and no such range is 0.05 eV wide. Within that stretch it comes nearest at 1.28 eV, where ε is 10 + 39i along a, −2.3 + 52i along b and −17 + 48i along c."]}, "run_times": {"this_property": ["r²SCAN single point with independent-particle optics (11 atoms, 300 k-points, 150-point k-mesh for the optics, 127 bands, k·p interpolation between the k-points): 1.8 min on 4 vCPUs (Intel Xeon)."]}}